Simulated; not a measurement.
{"formula": "Ca2Au", "space_group": "Pnma", "property": "surface energy and work function", "of": {"face": "(1 0 0)", "terminations": ["Ca, with 2 Au at 0.82 Å beneath it as cut", "Ca, with Ca at 0.37 Å beneath it as cut"]}, "method": {"name": "r²SCAN on a slab", "program": "our DFT code", "known_error": "In our r²SCAN tests, work functions were 0.2 eV too low on average and up to 0.7 (37 faces of 16 crystals), and five elements' mean surface energies within 21% of measurement; compounds' are untested."}, "notes": ["The surface stress is rough: in our test on one face of a metal, it went from 0.8 to 1.9 N/m with the mesh and the thickness.", "The cut breaks 18.4 Ca–Ca (3.53 to 3.91 Å) and 16.1 Ca–Au (3.12 to 3.54 Å) bonds per nm², for the two new faces together.", "The slab's two sides differ, so its energy and stress are their means, and any pair of numbers is in the order of the terminations.", "The slab is bare and stoichiometric. A learned potential (PET-OMat) chose its cut and starting positions, from which r²SCAN relaxed it, with its middle held. A reconstruction may have been missed, and no other thickness was tried.", "The values leave out spin–orbit coupling."], "caution": "The crystal's structure or ground state is in some doubt; see the notes after the results.", "values": {"mean_surface_energy_J_per_m2": 0.6, "work_function_eV": [2.67, 2.68], "mean_tensile_surface_stress_averaged_over_directions_N_per_m": 0.9, "outer_atoms_move_out_from_slab_middle_A": [{"Ca": 0.07}, {"Ca": -0.11}]}, "structure": {"cell": {"a": 7.886, "b": 4.653, "c": 9.364}, "sites": [["Ca", "4c", 0.0235, 0.25, 0.1663], ["Ca", "4c", 0.1458, 0.25, 0.5708], ["Au", "4c", 0.2544, 0.25, 0.8818]], "relaxed_in": "r²SCAN", "starting_structure": "a calculated one from the Alexandria database", "slab": {"atoms": 24, "thickness_A": 15.8, "surface_cell": {"a": 4.65, "b": 9.36, "gamma": 90.0}}}, "ground_state": {"method": "r²SCAN", "program": "our DFT code", "energy_above_hull_meV_per_atom": 5, "magnetic_order": "none"}, "repeats": [{"of": "a slab", "report": ["VASP repeated this slab, with its atoms where our DFT code left them. Its figures, with our DFT code's in brackets, are: surface energy 0.6 J/m² (0.6 J/m²); surface stress 0.9 N/m (0.9 N/m); work function 2.67 and 2.69 eV (2.67 and 2.68 eV).", "Its runs were for 2 slabs together."]}], "notes_on_the_results": {"notes": ["Another cut of this face gives 0.64 J/m².", "The remaining notes are on the crystal's structure and ground state.", "Learned potentials relaxed some other structures of this formula and put them higher, and DFT didn't calculate them, so one may still be lower."]}, "run_times": {"this_property": ["The learned potential PET-OMat, first guess at the structure, which DFT may not use (12 atoms): 12 s on 4 vCPUs (AMD EPYC).", "The learned potential PET-OMat, screening and relaxations of candidate slabs, 3 runs (at most 112 atoms): from 37 s (1 face) to 2.7 min (13 faces) on 16 vCPUs, summing to 4.1 min.", "Our DFT code, r²SCAN relaxation in a fixed cell, 4 runs (24 atoms, cell with vacuum, 4 steps): from 45 s (24 k-points) to 1.9 min (32 k-points) on 16 vCPUs (Intel Xeon), summing to 4.5 min.", "Our DFT code, r²SCAN single point, 7 runs: from 21 s (12 atoms, 660 k-points) to 90 s (24 atoms, 60 k-points, cell with vacuum) on 16 vCPUs, summing to 5.4 min.", "Together these used 3.7 vCPU-hours.", "These runs were for 4 cuts of its faces together."]}}